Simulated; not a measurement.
{"formula": "MnThBr6", "space_group": "P-31m", "property": "band gap", "method": {"name": "HSE06, without phonons or spin–orbit coupling, but for the values that name the coupling", "program": "dft", "known_error": "We have no test on such magnets, and in our tests on 44 magnetic insulators of 3d metals HSE06 missed the measured gap by 0.7 eV on average."}, "notes": ["Whether the gap is direct is judged in the zone of the magnetic cell, which is twice as large as the crystal's primitive cell and folds its bands.", "Excitations within a partly filled d shell can absorb light far below this gap.", "That is with the moments along c, and is only an estimate, since a magnet's band edges may be other states in the two methods.", "The remaining notes are on the crystal's structure and ground state.", "r²SCAN+U+rVV10 can choose the wrong magnetic order, or give one to a crystal that really has none."], "values": {"band_gap_eV": 3.9, "gap_type": "indirect, but nearly direct", "least_direct_gap_eV": 3.92, "band_gap_with_spin_orbit_eV": 3.87, "sizes_of_the_largest_moments_within_atomic_spheres_μB": {"Mn": 4.56}}, "structure": {"cell": {"a": 6.706, "c": 6.976}, "sites": [["Mn", "1a", 0, 0, 0], ["Th", "1b", 0, 0, 0.5], ["Br", "6k", 0.3228, 0, 0.2347]], "relaxed_in": "r²SCAN+U+rVV10 (U = 1.7 eV on Mn)", "starting_structure": "a calculated one from the Alexandria database"}, "ground_state": {"method": "r²SCAN+U+rVV10", "program": "dft", "energy_above_hull_meV_per_atom": 91, "band_gap_eV": 3.25, "band_gap_with_spin_orbit_eV": 3.22, "magnetic_order": "antiferromagnetic"}, "notes_on_the_results": {"notes": ["The gap with spin–orbit coupling is HSE06's, less the 0.03 eV that the coupling takes from the gap in r²SCAN+U+rVV10 on this structure.", "The remaining notes are on the crystal's structure and ground state.", "The crystal's relaxation began in space group C2/m with 8 atoms in the primitive cell, and ended within 0.03 Å of the higher symmetry of space group P-31m."]}, "run_times": {"this_property": ["HSE06 single point with band energies (16 atoms, 12 k-points, bands at 5 k-points, spin-polarised): 90 s on 16 vCPUs (Intel Xeon)."]}}